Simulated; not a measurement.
{"material": "amorphous Si₀.₉B₀.₁O₀.₇₈N₀.₇₈ on 4H-SiC", "family": "amorphous insulators on GaN and silicon carbide", "design": {"channel": "4H-SiC", "host": "Si", "guest": "B", "share": 0.1, "nitrogen": 0.5}, "what": "one periodic stack of amorphous Si₀.₉B₀.₁O₀.₇₈N₀.₇₈ and 4H-SiC(0001), with two interfaces", "formula": "B5C120H24N43O43Si164", "method": "Quenched from the melt with the learned potential PET-MAD, and partly relaxed in r²SCAN with the channel's inner planes held. The barriers use this stack's line-up, HSE06 edges for the channel, and dielectric-dependent PBE0 edges for the vibrating glass. The channel is two mirrored halves, whose backs are capped with hydrogen and face each other across a gap.", "check_against_measurements": {"summary": "Barriers for holes were compared with 18 photoemission values from three groups, mostly of simple oxides on GaN. A change of insulator within one group's values was 0.63 eV off, against 1.03 eV for predicting no change, but among the metal oxides alone it was hardly better than predicting no change. Barriers for electrons failed the same check (1.6 eV off, no better than no change), and oxynitrides, the interface's own dipole and the other properties are unchecked.", "properties": {"barrier for holes": {"bar": "missed, with an error in a change of 0.63 eV, where 0.5 was allowed and predicting no change gives 1.03", "least_change_taken_as_resolved": "0.65 eV"}}, "failed": {"barrier for electrons": "an error in a change of 1.63 eV, against a bar of 0.50 and 1.60 for predicting no change"}}, "known_limit": "Against 12 measured cases on GaN and SiC, ten of this method's conduction edges were within about 0.8 eV, as often high as low. MgO's was about 3 eV too low, and that of an oxide of Al and Ti 1.5 eV too high. So a change in the barrier for electrons between insulators was no better than predicting none.", "caveats": ["By our own rule, a cell is partly crystallised if its cations' strongest Bragg peak is over half a perfect crystal's. Glassy ones have 0.15 to 0.4 of it, and some lie between.", "The hybrid's gaps of these glasses can miss those of real films by about 2 eV either way. Silica's is 9.9 eV against a measured 8.9 (Afanas'ev and Stesmans, 2000), and MgO's barriers on GaN are 2.3 eV for holes and 0.1 for electrons, against a measured 1.2 and 2.8 (Supardan and colleagues, 2019)."], "against_photoemission": "This very pair wasn't compared. In the check's SiO₂ on 4H-SiC, the insulator's conduction edge over the channel's valence edge is 0.13 eV above one group's measured value, and the barrier for holes is 0.88 eV above one group's measured value. Nitrogen moves the valence edge, and this design may miss by another amount.", "quench_ps": 13.8, "partly_crystallised": false, "strongest_bragg_peak_of_the_cations": 0.225, "barriers_ev": {"electrons": 3.181, "holes": -0.324}, "r2scan_gap_at_one_k_point_ev": 0.17, "largest_force_left_ev_angstrom": 0.797, "structure_from_learned_potential": {"lattice_angstrom": [[9.228, 5.328, 0.0], [-9.228, 5.328, 0.0], [0.0, 0.0, 46.968]], "sites_fractional": [["Si", 0.9954, 0.5052, 0.5848], ["Si", 0.1705, 0.8362, 0.5838], ["Si", 0.9991, 0.0055, 0.5807], ["Si", 0.1671, 0.3362, 0.5827], ["Si", 0.3293, 0.6645, 0.5839], ["Si", 0.3315, 0.1661, 0.5822], ["Si", 0.4995, 0.5035, 0.5834], ["Si", 0.6698, 0.8349, 0.5836], ["Si", 0.4989, 0.0067, 0.585], ["Si", 0.6705, 0.3359, 0.5844], ["Si", 0.8268, 0.6633, 0.5847], ["Si", 0.8263, 0.1655, 0.5832], ["C", 0.1654, 0.6677, 0.5706], ["C", 0.3334, 0.0012, 0.5691], ["C", 0.1664, 0.1697, 0.5688], ["C", 0.3324, 0.5013, 0.5693], ["C", 0.4992, 0.8355, 0.5726], ["C", 0.5004, 0.3354, 0.5713], ["C", 0.6654, 0.6682, 0.5696], ["C", 0.8318, 0.0018, 0.5689], ["C", 0.6637, 0.1678, 0.5695], ["C", 0.8317, 0.5028, 0.5694], ["C", 0.9987, 0.8342, 0.5721], ["C", 0.9978, 0.3356, 0.5718], ["Si", 0.1664, 0.6666, 0.5302], ["Si", 0.3339, 0.0002, 0.5296], ["Si", 0.1668, 0.1675, 0.5291], ["Si", 0.3333, 0.5002, 0.5296], ["Si", 0.4997, 0.8338, 0.5308], ["Si", 0.5006, 0.3339, 0.5304], ["Si", 0.6664, 0.6666, 0.5298], ["Si", 0.8326, 0.0001, 0.5292], ["Si", 0.6658, 0.1668, 0.5299], ["Si", 0.8328, 0.5003, 0.5299], ["Si", 0.9996, 0.8328, 0.5304], ["Si", 0.9994, 0.3341, 0.5305], ["C", 0.1667, 0.5, 0.5166], ["C", 0.3333, 0.8333, 0.5166], ["C", 0.1667, 1.0, 0.5166], ["C", 0.3333, 0.3333, 0.5166], ["C", 0.5, 0.6667, 0.5166], ["C", 0.5, 0.1667, 0.5166], ["C", 0.6667, 0.5, 0.5166], ["C", 0.8333, 0.8333, 0.5166], ["C", 0.6667, 1.0, 0.5166], ["C", 0.8333, 0.3333, 0.5166], ["C", 0.0, 0.6667, 0.5166], ["C", 0.0, 0.1667, 0.5166], ["Si", 0.1667, 0.5, 0.4763], ["Si", 0.3333, 0.8333, 0.4763], ["Si", 0.1667, 1.0, 0.4763], ["Si", 0.3333, 0.3333, 0.4763], ["Si", 0.5, 0.6667, 0.4763], ["Si", 0.5, 0.1667, 0.4763], ["Si", 0.6667, 0.5, 0.4763], ["Si", 0.8333, 0.8333, 0.4763], ["Si", 0.6667, 1.0, 0.4763], ["Si", 0.8333, 0.3333, 0.4763], ["Si", 0.0, 0.6667, 0.4763], ["Si", 0.0, 0.1667, 0.4763], ["C", 0.1667, 0.6667, 0.4628], ["C", 0.3333, 0.0, 0.4628], ["C", 0.1667, 0.1667, 0.4628], ["C", 0.3333, 0.5, 0.4628], ["C", 0.5, 0.8333, 0.4628], ["C", 0.5, 0.3333, 0.4628], ["C", 0.6667, 0.6667, 0.4628], ["C", 0.8333, 0.0, 0.4628], ["C", 0.6667, 0.1667, 0.4628], ["C", 0.8333, 0.5, 0.4628], ["C", 0.0, 0.8333, 0.4628], ["C", 0.0, 0.3333, 0.4628], ["Si", 0.1667, 0.6667, 0.4226], ["Si", 0.3333, 0.0, 0.4226], ["Si", 0.1667, 0.1667, 0.4226], ["Si", 0.3333, 0.5, 0.4226], ["Si", 0.5, 0.8333, 0.4226], ["Si", 0.5, 0.3333, 0.4226], ["Si", 0.6667, 0.6667, 0.4226], ["Si", 0.8333, 0.0, 0.4226], ["Si", 0.6667, 0.1667, 0.4226], ["Si", 0.8333, 0.5, 0.4226], ["Si", 0.0, 0.8333, 0.4226], ["Si", 0.0, 0.3333, 0.4226], ["C", 1.0, 0.5, 0.4094], ["C", 0.1667, 0.8333, 0.4094], ["C", 0.0, 0.0, 0.4094], ["C", 0.1667, 0.3333, 0.4094], ["C", 0.3333, 0.6667, 0.4094], ["C", 0.3333, 0.1667, 0.4094], ["C", 0.5, 0.5, 0.4094], ["C", 0.6667, 0.8333, 0.4094], ["C", 0.5, 1.0, 0.4094], ["C", 0.6667, 0.3333, 0.4094], ["C", 0.8333, 0.6667, 0.4094], ["C", 0.8333, 0.1667, 0.4094], ["Si", 1.0, 0.5, 0.369], ["Si", 0.1667, 0.8333, 0.369], ["Si", 0.0, 0.0, 0.369], ["Si", 0.1667, 0.3333, 0.369], ["Si", 0.3333, 0.6667, 0.369], ["Si", 0.3333, 0.1667, 0.369], ["Si", 0.5, 0.5, 0.369], ["Si", 0.6667, 0.8333, 0.369], ["Si", 0.5, 1.0, 0.369], ["Si", 0.6667, 0.3333, 0.369], ["Si", 0.8333, 0.6667, 0.369], ["Si", 0.8333, 0.1667, 0.369], ["C", 0.1667, 0.6667, 0.3556], ["C", 0.3333, 0.0, 0.3556], ["C", 0.1667, 0.1667, 0.3556], ["C", 0.3333, 0.5, 0.3556], ["C", 0.5, 0.8333, 0.3556], ["C", 0.5, 0.3333, 0.3556], ["C", 0.6667, 0.6667, 0.3556], ["C", 0.8333, 0.0, 0.3556], ["C", 0.6667, 0.1667, 0.3556], ["C", 0.8333, 0.5, 0.3556], ["C", 0.0, 0.8333, 0.3556], ["C", 0.0, 0.3333, 0.3556], ["H", 0.1667, 0.6667, 0.3328], ["H", 0.3333, 0.0, 0.3328], ["H", 0.1667, 0.1667, 0.3328], ["H", 0.3333, 0.5, 0.3328], ["H", 0.5, 0.8333, 0.3328], ["H", 0.5, 0.3333, 0.3328], ["H", 0.6667, 0.6667, 0.3328], ["H", 0.8333, 0.0, 0.3328], ["H", 0.6667, 0.1667, 0.3328], ["H", 0.8333, 0.5, 0.3328], ["H", 0.0, 0.8333, 0.3328], ["H", 0.0, 0.3333, 0.3328], ["Si", 0.0024, 0.4992, 0.9977], ["Si", 0.167, 0.8319, 0.9987], ["Si", 0.0093, 0.0119, 0.0001], ["Si", 0.1751, 0.3407, 0.0017], ["Si", 0.3351, 0.6666, 0.0007], ["Si", 0.3373, 0.1684, 0.0075], ["Si", 0.5162, 0.5011, 0.9988], ["Si", 0.664, 0.8337, 0.9997], ["Si", 0.5046, 0.9997, 0.0016], ["Si", 0.6647, 0.3251, 0.0018], ["Si", 0.8418, 0.6875, 0.9977], ["Si", 0.8333, 0.1679, 0.9999], ["C", 0.1669, 0.6667, 0.0131], ["C", 0.335, 0.9993, 0.0126], ["C", 0.1727, 0.1731, 0.0146], ["C", 0.3453, 0.5041, 0.0131], ["C", 0.4995, 0.8329, 0.014], ["C", 0.5033, 0.3338, 0.0148], ["C", 0.6716, 0.672, 0.0131], ["C", 0.8353, 0.0012, 0.0122], ["C", 0.6695, 0.1651, 0.0156], ["C", 0.8348, 0.5057, 0.0097], ["C", 0.0075, 0.8423, 0.0129], ["C", 0.0021, 0.334, 0.0133], ["Si", 0.1659, 0.6661, 0.0533], ["Si", 0.3332, 0.9989, 0.0543], ["Si", 0.167, 0.1677, 0.055], ["Si", 0.3362, 0.5014, 0.0535], ["Si", 0.5, 0.8328, 0.054], ["Si", 0.5006, 0.3343, 0.055], ["Si", 0.6675, 0.6677, 0.0534], ["Si", 0.8333, 0.9998, 0.0532], ["Si", 0.6678, 0.1665, 0.0547], ["Si", 0.8346, 0.502, 0.0523], ["Si", 0.0005, 0.834, 0.0533], ["Si", 0.9999, 0.3339, 0.0535], ["C", 0.1667, 0.5, 0.0669], ["C", 0.3333, 0.8333, 0.0669], ["C", 0.1667, 1.0, 0.0669], ["C", 0.3333, 0.3333, 0.0669], ["C", 0.5, 0.6667, 0.0669], ["C", 0.5, 0.1667, 0.0669], ["C", 0.6667, 0.5, 0.0669], ["C", 0.8333, 0.8333, 0.0669], ["C", 0.6667, 1.0, 0.0669], ["C", 0.8333, 0.3333, 0.0669], ["C", 0.0, 0.6667, 0.0669], ["C", 0.0, 0.1667, 0.0669], ["Si", 0.1667, 0.5, 0.1072], ["Si", 0.3333, 0.8333, 0.1072], ["Si", 0.1667, 1.0, 0.1072], ["Si", 0.3333, 0.3333, 0.1072], ["Si", 0.5, 0.6667, 0.1072], ["Si", 0.5, 0.1667, 0.1072], ["Si", 0.6667, 0.5, 0.1072], ["Si", 0.8333, 0.8333, 0.1072], ["Si", 0.6667, 1.0, 0.1072], ["Si", 0.8333, 0.3333, 0.1072], ["Si", 0.0, 0.6667, 0.1072], ["Si", 0.0, 0.1667, 0.1072], ["C", 0.1667, 0.6667, 0.1206], ["C", 0.3333, 0.0, 0.1206], ["C", 0.1667, 0.1667, 0.1206], ["C", 0.3333, 0.5, 0.1206], ["C", 0.5, 0.8333, 0.1206], ["C", 0.5, 0.3333, 0.1206], ["C", 0.6667, 0.6667, 0.1206], ["C", 0.8333, 0.0, 0.1206], ["C", 0.6667, 0.1667, 0.1206], ["C", 0.8333, 0.5, 0.1206], ["C", 0.0, 0.8333, 0.1206], ["C", 0.0, 0.3333, 0.1206], ["Si", 0.1667, 0.6667, 0.1608], ["Si", 0.3333, 0.0, 0.1608], ["Si", 0.1667, 0.1667, 0.1608], ["Si", 0.3333, 0.5, 0.1608], ["Si", 0.5, 0.8333, 0.1608], ["Si", 0.5, 0.3333, 0.1608], ["Si", 0.6667, 0.6667, 0.1608], ["Si", 0.8333, 0.0, 0.1608], ["Si", 0.6667, 0.1667, 0.1608], ["Si", 0.8333, 0.5, 0.1608], ["Si", 0.0, 0.8333, 0.1608], ["Si", 0.0, 0.3333, 0.1608], ["C", 1.0, 0.5, 0.1741], ["C", 0.1667, 0.8333, 0.1741], ["C", 0.0, 0.0, 0.1741], ["C", 0.1667, 0.3333, 0.1741], ["C", 0.3333, 0.6667, 0.1741], ["C", 0.3333, 0.1667, 0.1741], ["C", 0.5, 0.5, 0.1741], ["C", 0.6667, 0.8333, 0.1741], ["C", 0.5, 1.0, 0.1741], ["C", 0.6667, 0.3333, 0.1741], ["C", 0.8333, 0.6667, 0.1741], ["C", 0.8333, 0.1667, 0.1741], ["Si", 1.0, 0.5, 0.2144], ["Si", 0.1667, 0.8333, 0.2144], ["Si", 0.0, 0.0, 0.2144], ["Si", 0.1667, 0.3333, 0.2144], ["Si", 0.3333, 0.6667, 0.2144], ["Si", 0.3333, 0.1667, 0.2144], ["Si", 0.5, 0.5, 0.2144], ["Si", 0.6667, 0.8333, 0.2144], ["Si", 0.5, 1.0, 0.2144], ["Si", 0.6667, 0.3333, 0.2144], ["Si", 0.8333, 0.6667, 0.2144], ["Si", 0.8333, 0.1667, 0.2144], ["C", 0.1667, 0.6667, 0.2279], ["C", 0.3333, 0.0, 0.2279], ["C", 0.1667, 0.1667, 0.2279], ["C", 0.3333, 0.5, 0.2279], ["C", 0.5, 0.8333, 0.2279], ["C", 0.5, 0.3333, 0.2279], ["C", 0.6667, 0.6667, 0.2279], ["C", 0.8333, 0.0, 0.2279], ["C", 0.6667, 0.1667, 0.2279], ["C", 0.8333, 0.5, 0.2279], ["C", 0.0, 0.8333, 0.2279], ["C", 0.0, 0.3333, 0.2279], ["H", 0.1667, 0.6667, 0.2506], ["H", 0.3333, 0.0, 0.2506], ["H", 0.1667, 0.1667, 0.2506], ["H", 0.3333, 0.5, 0.2506], ["H", 0.5, 0.8333, 0.2506], ["H", 0.5, 0.3333, 0.2506], ["H", 0.6667, 0.6667, 0.2506], ["H", 0.8333, 0.0, 0.2506], ["H", 0.6667, 0.1667, 0.2506], ["H", 0.8333, 0.5, 0.2506], ["H", 0.0, 0.8333, 0.2506], ["H", 0.0, 0.3333, 0.2506], ["N", 0.833, 0.1488, 0.8785], ["N", 0.1859, 0.3514, 0.9656], ["N", 0.4657, 0.7234, 0.7148], ["N", 0.2496, 0.1097, 0.8799], ["N", 0.694, 0.1868, 0.6699], ["N", 0.1393, 0.1242, 0.6661], ["O", 0.4699, 0.93, 0.8702], ["Si", 0.6586, 0.2453, 0.7606], ["Si", 0.8991, 0.0995, 0.8491], ["N", 0.5259, 0.2727, 0.7762], ["Si", 0.709, 0.6169, 0.9422], ["O", 0.6878, 0.4353, 0.8224], ["B", 0.6436, 0.4052, 0.9537], ["O", 0.7037, 0.3306, 0.8742], ["N", 0.0067, 0.8042, 0.7492], ["N", 0.7949, 0.1324, 0.6191], ["B", 0.0727, 0.3413, 0.7153], ["O", 0.6419, 0.222, 0.7271], ["O", 0.9819, 0.1704, 0.7864], ["Si", 0.6856, 0.4569, 0.7879], ["Si", 0.4188, 0.8168, 0.8435], ["Si", 0.3425, 0.1348, 0.775], ["Si", 0.3603, 0.5444, 0.7244], ["Si", 0.2622, 0.5426, 0.7865], ["N", 0.4994, 0.5317, 0.6204], ["O", 0.8002, 0.1606, 0.9653], ["O", 0.8879, 0.356, 0.9142], ["Si", 0.3911, 0.8786, 0.7853], ["N", 0.3248, 0.946, 0.9178], ["O", 0.284, 0.0576, 0.7434], ["N", 0.6974, 0.3354, 0.6203], ["O", 0.4788, 0.9219, 0.7553], ["N", 0.0825, 0.9225, 0.702], ["O", 0.2003, 0.8525, 0.6181], ["Si", 0.0201, 0.0466, 0.7746], ["Si", 0.9214, 0.084, 0.8993], ["B", 0.3498, 0.2514, 0.8673], ["Si", 0.0639, 0.4268, 0.8374], ["Si", 0.1537, 0.8091, 0.9288], ["N", 0.0804, 0.4214, 0.7957], ["N", 0.007, 0.214, 0.6976], ["N", 0.0618, 0.65, 0.9155], ["Si", 0.3441, 0.5109, 0.849], ["B", 0.1638, 0.0104, 0.6782], ["N", 0.2032, 0.1701, 0.7865], ["Si", 0.668, 0.0646, 0.811], ["Si", 0.7608, 0.2437, 0.8935], ["O", 0.9483, 0.9063, 0.7947], ["Si", 0.8906, 0.1248, 0.7254], ["N", 0.8526, 0.7493, 0.9613], ["N", 0.0767, 0.9219, 0.9171], ["O", 0.2454, 0.7947, 0.726], ["O", 0.5162, 0.0009, 0.967], ["Si", 0.4793, 0.9573, 0.9044], ["Si", 0.3257, 0.0035, 0.6333], ["B", 0.0103, 0.1257, 0.6763], ["N", 0.9735, 0.3001, 0.7401], ["N", 0.3119, 0.459, 0.8136], ["O", 0.3177, 0.6485, 0.966], ["N", 0.6226, 0.124, 0.9158], ["Si", 0.1487, 0.2826, 0.8053], ["N", 0.943, 0.0153, 0.7415], ["N", 0.7582, 0.4925, 0.9339], ["O", 0.6266, 0.6789, 0.6678], ["Si", 0.6511, 0.83, 0.9308], ["O", 0.981, 0.5236, 0.6187], ["Si", 0.198, 0.3862, 0.8928], ["N", 0.4942, 0.0359, 0.622], ["O", 0.8413, 0.5175, 0.6693], ["O", 0.4561, 0.686, 0.8502], ["Si", 0.2625, 0.0661, 0.9136], ["O", 0.7621, 0.7657, 0.7144], ["Si", 0.169, 0.8927, 0.7309], ["O", 0.6365, 0.821, 0.9655], ["N", 0.0422, 0.2517, 0.8362], ["Si", 0.9201, 0.7457, 0.7825], ["Si", 0.1867, 0.5029, 0.9508], ["Si", 0.6638, 0.6679, 0.6348], ["O", 0.7972, 0.4062, 0.7703], ["N", 0.8295, 0.9537, 0.9245], ["O", 0.2018, 0.4611, 0.7091], ["O", 0.3199, 0.5054, 0.7578], ["O", 0.4868, 0.5111, 0.7129], ["O", 0.3258, 0.9868, 0.7912], ["Si", 0.5988, 0.6797, 0.7019], ["Si", 0.9262, 0.2921, 0.7749], ["O", 0.7253, 0.0413, 0.7163], ["Si", 0.667, 0.1746, 0.6361], ["O", 0.2475, 0.7435, 0.8364], ["O", 0.274, 0.9934, 0.6662], ["O", 0.4758, 0.9777, 0.7002], ["N", 0.5769, 0.4899, 0.9647], ["Si", 0.6489, 0.1442, 0.9516], ["N", 0.9539, 0.0056, 0.8702], ["N", 0.301, 0.1402, 0.6185], ["O", 0.7762, 0.018, 0.8256], ["O", 0.52, 0.8402, 0.9171], ["O", 0.1642, 0.8327, 0.9643], ["N", 0.7957, 0.6347, 0.6211], ["O", 0.8767, 0.0194, 0.6651], ["O", 0.001, 0.045, 0.6166], ["N", 0.6275, 0.2789, 0.9666], ["Si", 0.6384, 0.1182, 0.7008], ["N", 0.7058, 0.8369, 0.6202], ["O", 0.6442, 0.1734, 0.8314], ["O", 0.6399, 0.679, 0.9199], ["N", 0.1959, 0.3355, 0.6202], ["O", 0.4544, 0.2589, 0.8493], ["N", 0.5065, 0.9065, 0.8125], ["N", 0.0833, 0.2238, 0.9124], ["O", 0.0257, 0.7105, 0.8025], ["Si", 0.1511, 0.2081, 0.9451], ["Si", 0.9293, 0.8646, 0.7242], ["Si", 0.9466, 0.909, 0.9418], ["Si", 0.8299, 0.0051, 0.6322], ["Si", 0.4202, 0.8523, 0.7233], ["Si", 0.8318, 0.5005, 0.6366], ["O", 0.2867, 0.7028, 0.7834], ["N", 0.7446, 0.626, 0.78], ["Si", 0.931, 0.5068, 0.9307], ["Si", 0.077, 0.9494, 0.8735], ["O", 0.3114, 0.6295, 0.6188], ["O", 0.2964, 0.1913, 0.9377], ["Si", 0.0737, 0.7035, 0.8352], ["O", 0.9835, 0.5199, 0.8402], ["O", 0.2426, 0.5027, 0.9189], ["N", 0.1844, 0.4862, 0.865], ["N", 0.74, 0.1597, 0.7796], ["N", 0.0515, 0.8081, 0.8572], ["Si", 0.3338, 0.5011, 0.6329], ["N", 0.3401, 0.3808, 0.8734], ["Si", 0.6212, 0.3009, 0.8438], ["N", 0.0207, 0.4896, 0.9614], ["N", 0.0411, 0.0502, 0.9644], ["Si", 0.1736, 0.1719, 0.6318]]}, "structure_after_r2scan": {"lattice_angstrom": [[9.228, 5.328, 0.0], [-9.228, 5.328, 0.0], [0.0, 0.0, 46.968]], "sites_fractional": [["Si", 0.9938, 0.504, 0.5849], ["Si", 0.1698, 0.8354, 0.5837], ["Si", 0.9975, 0.0029, 0.5808], ["Si", 0.1611, 0.3297, 0.5824], ["Si", 0.3283, 0.6681, 0.5836], ["Si", 0.3304, 0.1635, 0.5823], ["Si", 0.5043, 0.5015, 0.5828], ["Si", 0.669, 0.8327, 0.5837], ["Si", 0.4979, 0.0058, 0.5848], ["Si", 0.6714, 0.3337, 0.5846], ["Si", 0.8266, 0.6617, 0.5847], ["Si", 0.8246, 0.1619, 0.5833], ["C", 0.1642, 0.6663, 0.5705], ["C", 0.3323, 0.9999, 0.5688], ["C", 0.1654, 0.1679, 0.5688], ["C", 0.3312, 0.4996, 0.5709], ["C", 0.4987, 0.8343, 0.5726], ["C", 0.5002, 0.3329, 0.5713], ["C", 0.6653, 0.6671, 0.5693], ["C", 0.8309, 0.9994, 0.5688], ["C", 0.6634, 0.1659, 0.5693], ["C", 0.8313, 0.5013, 0.5693], ["C", 0.9983, 0.8331, 0.5721], ["C", 0.9959, 0.3337, 0.572], ["Si", 0.1661, 0.6666, 0.5301], ["Si", 0.3337, 0.0001, 0.5295], ["Si", 0.1665, 0.167, 0.5291], ["Si", 0.3329, 0.4999, 0.5299], ["Si", 0.4998, 0.8339, 0.5307], ["Si", 0.5008, 0.3333, 0.5303], ["Si", 0.6667, 0.6665, 0.5296], ["Si", 0.8324, 0.9996, 0.5293], ["Si", 0.6658, 0.1666, 0.5299], ["Si", 0.8328, 0.5001, 0.53], ["Si", 0.9995, 0.8326, 0.5305], ["Si", 0.9988, 0.3335, 0.5305], ["C", 0.1667, 0.5, 0.5166], ["C", 0.3333, 0.8333, 0.5166], ["C", 0.1667, 1.0, 0.5166], ["C", 0.3333, 0.3333, 0.5166], ["C", 0.5, 0.6667, 0.5166], ["C", 0.5, 0.1667, 0.5166], ["C", 0.6667, 0.5, 0.5166], ["C", 0.8333, 0.8333, 0.5166], ["C", 0.6667, 1.0, 0.5166], ["C", 0.8333, 0.3333, 0.5166], ["C", 0.0, 0.6667, 0.5166], ["C", 0.0, 0.1667, 0.5166], ["Si", 0.1667, 0.5, 0.4763], ["Si", 0.3333, 0.8333, 0.4763], ["Si", 0.1667, 1.0, 0.4763], ["Si", 0.3333, 0.3333, 0.4763], ["Si", 0.5, 0.6667, 0.4763], ["Si", 0.5, 0.1667, 0.4763], ["Si", 0.6667, 0.5, 0.4763], ["Si", 0.8333, 0.8333, 0.4763], ["Si", 0.6667, 1.0, 0.4763], ["Si", 0.8333, 0.3333, 0.4763], ["Si", 0.0, 0.6667, 0.4763], ["Si", 0.0, 0.1667, 0.4763], ["C", 0.1667, 0.6667, 0.4628], ["C", 0.3333, 0.0, 0.4628], ["C", 0.1667, 0.1667, 0.4628], ["C", 0.3333, 0.5, 0.4628], ["C", 0.5, 0.8333, 0.4628], ["C", 0.5, 0.3333, 0.4628], ["C", 0.6667, 0.6667, 0.4628], ["C", 0.8333, 0.0, 0.4628], ["C", 0.6667, 0.1667, 0.4628], ["C", 0.8333, 0.5, 0.4628], ["C", 0.0, 0.8333, 0.4628], ["C", 0.0, 0.3333, 0.4628], ["Si", 0.1667, 0.6667, 0.4226], ["Si", 0.3333, 0.0, 0.4226], ["Si", 0.1667, 0.1667, 0.4226], ["Si", 0.3333, 0.5, 0.4226], ["Si", 0.5, 0.8333, 0.4226], ["Si", 0.5, 0.3333, 0.4226], ["Si", 0.6667, 0.6667, 0.4226], ["Si", 0.8333, 0.0, 0.4226], ["Si", 0.6667, 0.1667, 0.4226], ["Si", 0.8333, 0.5, 0.4226], ["Si", 0.0, 0.8333, 0.4226], ["Si", 0.0, 0.3333, 0.4226], ["C", 1.0, 0.5, 0.4094], ["C", 0.1667, 0.8333, 0.4094], ["C", 0.0, 0.0, 0.4094], ["C", 0.1667, 0.3333, 0.4094], ["C", 0.3333, 0.6667, 0.4094], ["C", 0.3333, 0.1667, 0.4094], ["C", 0.5, 0.5, 0.4094], ["C", 0.6667, 0.8333, 0.4094], ["C", 0.5, 1.0, 0.4094], ["C", 0.6667, 0.3333, 0.4094], ["C", 0.8333, 0.6667, 0.4094], ["C", 0.8333, 0.1667, 0.4094], ["Si", 1.0, 0.5, 0.369], ["Si", 0.1667, 0.8333, 0.369], ["Si", 0.0, 0.0, 0.369], ["Si", 0.1667, 0.3333, 0.369], ["Si", 0.3333, 0.6667, 0.369], ["Si", 0.3333, 0.1667, 0.369], ["Si", 0.5, 0.5, 0.369], ["Si", 0.6667, 0.8333, 0.369], ["Si", 0.5, 1.0, 0.369], ["Si", 0.6667, 0.3333, 0.369], ["Si", 0.8333, 0.6667, 0.369], ["Si", 0.8333, 0.1667, 0.369], ["C", 0.1667, 0.6667, 0.3556], ["C", 0.3333, 0.0, 0.3556], ["C", 0.1667, 0.1667, 0.3556], ["C", 0.3333, 0.5, 0.3556], ["C", 0.5, 0.8333, 0.3556], ["C", 0.5, 0.3333, 0.3556], ["C", 0.6667, 0.6667, 0.3556], ["C", 0.8333, 0.0, 0.3556], ["C", 0.6667, 0.1667, 0.3556], ["C", 0.8333, 0.5, 0.3556], ["C", 0.0, 0.8333, 0.3556], ["C", 0.0, 0.3333, 0.3556], ["H", 0.1667, 0.6667, 0.3328], ["H", 0.3333, 0.0, 0.3328], ["H", 0.1667, 0.1667, 0.3328], ["H", 0.3333, 0.5, 0.3328], ["H", 0.5, 0.8333, 0.3328], ["H", 0.5, 0.3333, 0.3328], ["H", 0.6667, 0.6667, 0.3328], ["H", 0.8333, 0.0, 0.3328], ["H", 0.6667, 0.1667, 0.3328], ["H", 0.8333, 0.5, 0.3328], ["H", 0.0, 0.8333, 0.3328], ["H", 0.0, 0.3333, 0.3328], ["Si", 0.0004, 0.4955, 0.9974], ["Si", 0.1647, 0.8282, 0.9986], ["Si", 0.0072, 0.0082, 0.9999], ["Si", 0.1725, 0.3368, 0.0014], ["Si", 0.3323, 0.6628, 0.0003], ["Si", 0.3352, 0.1658, 0.0067], ["Si", 0.514, 0.498, 0.9985], ["Si", 0.6618, 0.8299, 0.9996], ["Si", 0.5018, 0.9961, 0.0014], ["Si", 0.6628, 0.3219, 0.0014], ["Si", 0.8396, 0.6832, 0.9975], ["Si", 0.8307, 0.1641, 0.9997], ["C", 0.1651, 0.6637, 0.0131], ["C", 0.3327, 0.9965, 0.0126], ["C", 0.1707, 0.1701, 0.0147], ["C", 0.3427, 0.501, 0.0131], ["C", 0.4973, 0.8295, 0.0139], ["C", 0.5015, 0.3308, 0.0147], ["C", 0.6698, 0.669, 0.0132], ["C", 0.8333, 0.9981, 0.0122], ["C", 0.6673, 0.1621, 0.0155], ["C", 0.8332, 0.5024, 0.0099], ["C", 0.0056, 0.8391, 0.0129], ["C", 1.0, 0.3307, 0.0132], ["Si", 0.1656, 0.6656, 0.053], ["Si", 0.3329, 0.9988, 0.054], ["Si", 0.1669, 0.1674, 0.0547], ["Si", 0.336, 0.501, 0.0532], ["Si", 0.4995, 0.8322, 0.0537], ["Si", 0.5001, 0.3336, 0.0547], ["Si", 0.6671, 0.6672, 0.0532], ["Si", 0.8328, 0.9992, 0.0529], ["Si", 0.6675, 0.1659, 0.0544], ["Si", 0.8342, 0.5013, 0.0521], ["Si", 0.0001, 0.8334, 0.0531], ["Si", 0.9995, 0.3331, 0.0532], ["C", 0.1667, 0.5, 0.0669], ["C", 0.3333, 0.8333, 0.0669], ["C", 0.1667, 1.0, 0.0669], ["C", 0.3333, 0.3333, 0.0669], ["C", 0.5, 0.6667, 0.0669], ["C", 0.5, 0.1667, 0.0669], ["C", 0.6667, 0.5, 0.0669], ["C", 0.8333, 0.8333, 0.0669], ["C", 0.6667, 1.0, 0.0669], ["C", 0.8333, 0.3333, 0.0669], ["C", 0.0, 0.6667, 0.0669], ["C", 0.0, 0.1667, 0.0669], ["Si", 0.1667, 0.5, 0.1072], ["Si", 0.3333, 0.8333, 0.1072], ["Si", 0.1667, 1.0, 0.1072], ["Si", 0.3333, 0.3333, 0.1072], ["Si", 0.5, 0.6667, 0.1072], ["Si", 0.5, 0.1667, 0.1072], ["Si", 0.6667, 0.5, 0.1072], ["Si", 0.8333, 0.8333, 0.1072], ["Si", 0.6667, 1.0, 0.1072], ["Si", 0.8333, 0.3333, 0.1072], ["Si", 0.0, 0.6667, 0.1072], ["Si", 0.0, 0.1667, 0.1072], ["C", 0.1667, 0.6667, 0.1206], ["C", 0.3333, 0.0, 0.1206], ["C", 0.1667, 0.1667, 0.1206], ["C", 0.3333, 0.5, 0.1206], ["C", 0.5, 0.8333, 0.1206], ["C", 0.5, 0.3333, 0.1206], ["C", 0.6667, 0.6667, 0.1206], ["C", 0.8333, 0.0, 0.1206], ["C", 0.6667, 0.1667, 0.1206], ["C", 0.8333, 0.5, 0.1206], ["C", 0.0, 0.8333, 0.1206], ["C", 0.0, 0.3333, 0.1206], ["Si", 0.1667, 0.6667, 0.1608], ["Si", 0.3333, 0.0, 0.1608], ["Si", 0.1667, 0.1667, 0.1608], ["Si", 0.3333, 0.5, 0.1608], ["Si", 0.5, 0.8333, 0.1608], ["Si", 0.5, 0.3333, 0.1608], ["Si", 0.6667, 0.6667, 0.1608], ["Si", 0.8333, 0.0, 0.1608], ["Si", 0.6667, 0.1667, 0.1608], ["Si", 0.8333, 0.5, 0.1608], ["Si", 0.0, 0.8333, 0.1608], ["Si", 0.0, 0.3333, 0.1608], ["C", 1.0, 0.5, 0.1741], ["C", 0.1667, 0.8333, 0.1741], ["C", 0.0, 0.0, 0.1741], ["C", 0.1667, 0.3333, 0.1741], ["C", 0.3333, 0.6667, 0.1741], ["C", 0.3333, 0.1667, 0.1741], ["C", 0.5, 0.5, 0.1741], ["C", 0.6667, 0.8333, 0.1741], ["C", 0.5, 1.0, 0.1741], ["C", 0.6667, 0.3333, 0.1741], ["C", 0.8333, 0.6667, 0.1741], ["C", 0.8333, 0.1667, 0.1741], ["Si", 1.0, 0.5, 0.2144], ["Si", 0.1667, 0.8333, 0.2144], ["Si", 0.0, 0.0, 0.2144], ["Si", 0.1667, 0.3333, 0.2144], ["Si", 0.3333, 0.6667, 0.2144], ["Si", 0.3333, 0.1667, 0.2144], ["Si", 0.5, 0.5, 0.2144], ["Si", 0.6667, 0.8333, 0.2144], ["Si", 0.5, 1.0, 0.2144], ["Si", 0.6667, 0.3333, 0.2144], ["Si", 0.8333, 0.6667, 0.2144], ["Si", 0.8333, 0.1667, 0.2144], ["C", 0.1667, 0.6667, 0.2279], ["C", 0.3333, 0.0, 0.2279], ["C", 0.1667, 0.1667, 0.2279], ["C", 0.3333, 0.5, 0.2279], ["C", 0.5, 0.8333, 0.2279], ["C", 0.5, 0.3333, 0.2279], ["C", 0.6667, 0.6667, 0.2279], ["C", 0.8333, 0.0, 0.2279], ["C", 0.6667, 0.1667, 0.2279], ["C", 0.8333, 0.5, 0.2279], ["C", 0.0, 0.8333, 0.2279], ["C", 0.0, 0.3333, 0.2279], ["H", 0.1667, 0.6667, 0.2506], ["H", 0.3333, 0.0, 0.2506], ["H", 0.1667, 0.1667, 0.2506], ["H", 0.3333, 0.5, 0.2506], ["H", 0.5, 0.8333, 0.2506], ["H", 0.5, 0.3333, 0.2506], ["H", 0.6667, 0.6667, 0.2506], ["H", 0.8333, 0.0, 0.2506], ["H", 0.6667, 0.1667, 0.2506], ["H", 0.8333, 0.5, 0.2506], ["H", 0.0, 0.8333, 0.2506], ["H", 0.0, 0.3333, 0.2506], ["N", 0.8273, 0.1376, 0.8785], ["N", 0.1842, 0.3456, 0.9653], ["N", 0.4594, 0.7075, 0.7151], ["N", 0.2425, 0.096, 0.8792], ["N", 0.687, 0.1703, 0.6698], ["N", 0.1359, 0.1145, 0.6664], ["O", 0.463, 0.9174, 0.8701], ["Si", 0.6485, 0.2224, 0.7605], ["Si", 0.8903, 0.085, 0.8492], ["N", 0.5193, 0.2557, 0.7752], ["Si", 0.7066, 0.6114, 0.9421], ["O", 0.6825, 0.4177, 0.8214], ["B", 0.6413, 0.3994, 0.9532], ["O", 0.6972, 0.3176, 0.8736], ["N", 0.9991, 0.7842, 0.7478], ["N", 0.7923, 0.1263, 0.6191], ["B", 0.066, 0.3269, 0.7157], ["O", 0.6344, 0.2024, 0.7268], ["O", 0.9747, 0.1562, 0.7853], ["Si", 0.6811, 0.4393, 0.787], ["Si", 0.4092, 0.802, 0.8436], ["Si", 0.3342, 0.1178, 0.7745], ["Si", 0.3549, 0.5282, 0.7251], ["Si", 0.2515, 0.5266, 0.7867], ["N", 0.5005, 0.5275, 0.6204], ["O", 0.7962, 0.1541, 0.9652], ["O", 0.8811, 0.3468, 0.9142], ["Si", 0.3817, 0.8619, 0.7853], ["N", 0.3205, 0.9371, 0.9177], ["O", 0.2769, 0.0394, 0.7426], ["N", 0.7007, 0.332, 0.6203], ["O", 0.4693, 0.9064, 0.7551], ["N", 0.0782, 0.9076, 0.701], ["O", 0.2016, 0.8499, 0.6178], ["Si", 0.0127, 0.032, 0.774], ["Si", 0.9172, 0.0744, 0.8993], ["B", 0.3439, 0.2386, 0.8667], ["Si", 0.0569, 0.4114, 0.8368], ["Si", 0.15, 0.8006, 0.9288], ["N", 0.0691, 0.4064, 0.7951], ["N", 0.9985, 0.2023, 0.697], ["N", 0.0635, 0.641, 0.9154], ["Si", 0.3355, 0.4962, 0.849], ["B", 0.1618, 0.0003, 0.6784], ["N", 0.1952, 0.1539, 0.7859], ["Si", 0.6589, 0.0449, 0.811], ["Si", 0.7555, 0.2335, 0.8932], ["O", 0.9391, 0.8884, 0.7929], ["Si", 0.8838, 0.1103, 0.725], ["N", 0.8495, 0.7432, 0.9614], ["N", 0.0718, 0.9113, 0.9172], ["O", 0.2379, 0.7763, 0.7249], ["O", 0.5129, 0.996, 0.967], ["Si", 0.4738, 0.9472, 0.9042], ["Si", 0.3254, 0.0004, 0.6335], ["B", 0.0059, 0.1141, 0.6767], ["N", 0.965, 0.2845, 0.7397], ["N", 0.2984, 0.4427, 0.8137], ["O", 0.3128, 0.6411, 0.9658], ["N", 0.6172, 0.1147, 0.9156], ["Si", 0.1379, 0.2651, 0.8046], ["N", 0.9386, 0.0009, 0.7404], ["N", 0.756, 0.4878, 0.9335], ["O", 0.6135, 0.6678, 0.6676], ["Si", 0.6475, 0.8228, 0.9309], ["O", 0.9818, 0.524, 0.6187], ["Si", 0.1938, 0.375, 0.8926], ["N", 0.4929, 0.0353, 0.6213], ["O", 0.8358, 0.5178, 0.6693], ["O", 0.4458, 0.6713, 0.8504], ["Si", 0.2562, 0.0552, 0.9131], ["O", 0.758, 0.7524, 0.7132], ["Si", 0.162, 0.8745, 0.7302], ["O", 0.6314, 0.8125, 0.9656], ["N", 0.0317, 0.2353, 0.8355], ["Si", 0.9124, 0.7272, 0.7815], ["Si", 0.1825, 0.496, 0.9501], ["Si", 0.6651, 0.665, 0.6357], ["O", 0.7932, 0.3825, 0.7699], ["N", 0.826, 0.9466, 0.9249], ["O", 0.1986, 0.4434, 0.7093], ["O", 0.3135, 0.4906, 0.7582], ["O", 0.482, 0.4964, 0.7128], ["O", 0.3164, 0.97, 0.7908], ["Si", 0.5927, 0.6662, 0.7026], ["Si", 0.9138, 0.2789, 0.7747], ["O", 0.7189, 0.0225, 0.7154], ["Si", 0.6657, 0.1698, 0.6363], ["O", 0.2384, 0.73, 0.8364], ["O", 0.2757, 0.9896, 0.6662], ["O", 0.469, 0.9598, 0.6996], ["N", 0.5762, 0.4856, 0.9647], ["Si", 0.6454, 0.1382, 0.9513], ["N", 0.9469, 0.9927, 0.8703], ["N", 0.2973, 0.1353, 0.6183], ["O", 0.7665, 0.9987, 0.8261], ["O", 0.5155, 0.8316, 0.9174], ["O", 0.1596, 0.8245, 0.9643], ["N", 0.7923, 0.6297, 0.6208], ["O", 0.8736, 0.0036, 0.665], ["O", 0.999, 0.044, 0.6164], ["N", 0.6258, 0.2742, 0.9662], ["Si", 0.6311, 0.0998, 0.7007], ["N", 0.7043, 0.8315, 0.6201], ["O", 0.6376, 0.1569, 0.831], ["O", 0.6363, 0.6721, 0.9198], ["N", 0.1922, 0.3302, 0.621], ["O", 0.4479, 0.2443, 0.8487], ["N", 0.4962, 0.8888, 0.8124], ["N", 0.0788, 0.2143, 0.9124], ["O", 0.0188, 0.6954, 0.8019], ["Si", 0.1491, 0.2015, 0.9448], ["Si", 0.9245, 0.8489, 0.7237], ["Si", 0.9443, 0.9025, 0.9418], ["Si", 0.8243, 0.9988, 0.633], ["Si", 0.4129, 0.8364, 0.7233], ["Si", 0.8318, 0.4989, 0.6372], ["O", 0.2766, 0.6866, 0.7831], ["N", 0.7387, 0.6059, 0.7781], ["Si", 0.9284, 0.4997, 0.9302], ["Si", 0.07, 0.9364, 0.8725], ["O", 0.3116, 0.6324, 0.6195], ["O", 0.293, 0.1829, 0.937], ["Si", 0.0643, 0.6884, 0.8349], ["O", 0.9765, 0.5049, 0.8396], ["O", 0.2404, 0.4931, 0.9186], ["N", 0.1746, 0.4698, 0.8649], ["N", 0.729, 0.136, 0.7791], ["N", 0.0394, 0.7921, 0.8569], ["Si", 0.334, 0.497, 0.6234], ["N", 0.3349, 0.3677, 0.8733], ["Si", 0.6137, 0.2845, 0.8431], ["N", 0.016, 0.4814, 0.9613], ["N", 0.0403, 0.0441, 0.9643], ["Si", 0.1695, 0.1634, 0.6326]]}, "definitions": "The barrier for holes is the channel's valence edge less the insulator's, and that for electrons is the insulator's conduction edge less the channel's. By our own rule, the glass's valence edge passes over one filled level for every 20 anions, which in oxides usually puts it 0.2 to 0.7 eV under the highest, and with nitrogen can put it further. Its conduction edge passes over up to as many empty levels that are spread over fewer than ten atoms.", "run_times": ["r²SCAN and HSE06 on the channel's crystal (8 atoms): 8 s on 16 vCPUs (Intel Xeon).", "melt, quench and vibrations of the glass with PET-MAD, 6 runs (128 atoms): 1,147 to 2,324 s each on 4 vCPUs (AMD EPYC, Intel Xeon).", "r²SCAN relaxation of the glass in the DFT code, 6 runs (128 atoms): 205 to 274 s each on 16 vCPUs (AMD EPYC, Intel Xeon).", "levels of the glass in the DFT code, once with HSE06 and twice with dielectric-dependent PBE0, 6 runs (128 atoms): 194 to 279 s each on 16 vCPUs (AMD EPYC, Intel Xeon).", "melt and quench of the insulator on the channel with PET-MAD, 10 runs (303 atoms): 920 to 2,549 s each on 16 vCPUs (AMD EPYC, Intel Xeon).", "r²SCAN relaxation of the stack in the DFT code, 10 runs (399 atoms): 136 to 517 s each on 16 vCPUs (AMD EPYC, Intel Xeon)."]}